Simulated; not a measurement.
{"formula": "TcO(SO4)", "space_group": "C2/c", "property": "electric field gradients and quadrupole couplings", "method": {"name": "r²SCAN", "program": "dft", "known_error": "In our tests on 74 crystals, none a known magnet or with a U, 83 quadrupole couplings lay typically 10% from the measured ones, but small ones can be far off, and in four salts with nearly degenerate d orbitals Fe's Mössbauer splittings were mostly 1.6 to 3 times too large."}, "notes": ["The gradients are for atoms at rest. Vzz is the tensor's principal value of largest size. A coupling is the size of eQVzz/h, for the isotope's tabulated quadrupole moment Q (Stone, IAEA, INDC(NDS)-0833, 2021). A site's number counts its element's sites in the structure's order.", "The gradients are those of the magnetic state, whose order, uneven filling of the orbitals or slight distortion can give a site a gradient or an asymmetry that the structure's symmetry forbids. Where it makes a site's atoms differ, the largest is given. An NQR line leaves out the hyperfine field of that order, which would split it.", "The remaining notes are on the crystal's structure and ground state.", "r²SCAN can choose the wrong magnetic order, or give one to a crystal that really has none."], "caution": "The crystal's structure or ground state is in some doubt; see the notes after the results.", "values": {"sites": {"Tc1": {"Vzz_1e21_V_per_m2": -25.1, "asymmetry": 0.27, "isotope": "99Tc", "quadrupole_coupling_size_MHz": 78.3, "highest_NQR_line_MHz": 13.0}, "Tc2": {"Vzz_1e21_V_per_m2": 9.43, "asymmetry": 0.1, "isotope": "99Tc", "quadrupole_coupling_size_MHz": 29.4, "highest_NQR_line_MHz": 4.9}, "S": {"Vzz_1e21_V_per_m2": -1.68, "asymmetry": 0.73, "isotope": "33S", "quadrupole_coupling_size_MHz": 2.82, "highest_NQR_line_MHz": 1.53}, "O1": {"Vzz_1e21_V_per_m2": 14.9, "asymmetry": 0.33, "Vzz_axis": "towards a neighbouring S", "isotope": "17O", "quadrupole_coupling_size_MHz": 9.24, "highest_NQR_line_MHz": 2.71}, "O2": {"Vzz_1e21_V_per_m2": 15.0, "asymmetry": 0.17, "Vzz_axis": "towards a neighbouring S", "isotope": "17O", "quadrupole_coupling_size_MHz": 9.27, "highest_NQR_line_MHz": 2.77}, "O3": {"Vzz_1e21_V_per_m2": 6.09, "asymmetry": 0.64, "Vzz_axis": "towards a neighbouring Tc", "isotope": "17O", "quadrupole_coupling_size_MHz": 3.77, "highest_NQR_line_MHz": 1.06}, "O4": {"Vzz_1e21_V_per_m2": 14.8, "asymmetry": 0.11, "Vzz_axis": "towards a neighbouring S", "isotope": "17O", "quadrupole_coupling_size_MHz": 9.15, "highest_NQR_line_MHz": 2.74}, "O5": {"Vzz_1e21_V_per_m2": 14.8, "asymmetry": 0.22, "Vzz_axis": "towards a neighbouring S", "isotope": "17O", "quadrupole_coupling_size_MHz": 9.15, "highest_NQR_line_MHz": 2.72}}}, "structure": {"cell": {"a": 5.144, "b": 13.869, "c": 9.625, "beta": 88.92}, "sites": [["Tc", "4c", 0.25, 0.25, 0], ["Tc", "4e", 0, 0.583, 0.25], ["S", "8f", 0.2387, 0.1096, 0.5662], ["O", "8f", 0.0272, 0.147, 0.9076], ["O", "8f", 0.075, 0.3101, 0.409], ["O", "8f", 0.197, 0.3309, 0.8451], ["O", "8f", 0.2244, 0.4673, 0.3338], ["O", "8f", 0.2569, 0.0721, 0.4222]], "relaxed_in": "r²SCAN", "starting_structure": "a guess, made by putting other elements into another crystal's structure, and relaxing or resizing it with learned potentials"}, "ground_state": {"method": "r²SCAN", "program": "dft", "energy_above_hull_meV_per_atom": 0, "magnetic_order": "ferrimagnetic"}, "notes_on_the_results": {"notes": ["By Löwdin's projections, O1's p orbital along the axis of Vzz holds 1.42 electrons, and the two across it 1.77 each on average; O2's p orbital along the axis of Vzz holds 1.43 electrons, and the two across it 1.78 each on average; O5's p orbital along the axis of Vzz holds 1.43 electrons, and the two across it 1.78 each on average. These counts move charge from anions to cations, so they compare only between sites with like neighbours, and to about 0.03 electron. In our tests such counts followed large changes of a gradient, but not always those of about 10%.", "The remaining notes are on the crystal's structure and ground state.", "Without a U, the gap in r²SCAN of a compound with moments on an open d shell can be several times too narrow."]}, "run_times": {"this_property": ["r²SCAN single point with electric field gradients (28 atoms, 108 k-points, spin-polarised): 33 s on 16 vCPUs (Intel Xeon).", "r²SCAN single point (28 atoms, 108 k-points, spin-polarised): 44 s on 16 vCPUs (Intel Xeon).", "Together these used 21 vCPU-minutes."]}}